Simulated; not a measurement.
{"formula": "Hg11Ga4P4Cl16", "space_group": "C2/m", "property": "effective masses", "method": {"name": "r²SCAN+rVV10 without spin–orbit coupling or phonons, as the bare bands' conductivity masses, averaged over each edge's carriers at 300 K", "program": "The DFT code and BoltzTraP2 26.3.1", "known_error": "We have no test on bands as narrow as its holes', whose masses depend strongly on the functional, and whose real carriers often hop as small polarons, while in our tests the electrons' masses of 12 semiconductors were 8% off HSE06's."}, "notes": ["A carrier's mass is the harmonic mean over directions.", "The distance to the next band is the least at one k-point, among the states within 0.1 eV of the edge.", "Spin–orbit coupling on its heavy atoms can change the masses markedly.", "Values are capped at 50 mₑ. A heavier mass is only rough, and the interpolation's noise can make it far too light.", "Coordinates of k are in the reciprocal axes of the conventional cell.", "The remaining notes are on the crystal's structure and ground state.", "The gap in r²SCAN+rVV10 is typically 20 to 30% too narrow, by our tests."], "caution": "The crystal's structure or ground state is in some doubt; see the notes after the results.", "structure": {"cell": {"a": 12.682, "b": 7.288, "c": 22.267, "beta": 102.16}, "sites": [["Hg", "2a", 0, 0, 0], ["Hg", "4i", 0.0058, 0, 0.1176], ["Hg", "4i", 0.2044, 0, 0.2844], ["Hg", "4i", 0.4611, 0, 0.4417], ["Hg", "8j", -0.0454, 0.2508, 0.279], ["Ga", "4i", 0.2522, 0, 0.6143], ["Ga", "4i", 0.3183, 0, 0.1156], ["P", "4i", 0.0219, 0, 0.2306], ["P", "4i", 0.3914, 0, 0.3309], ["Cl", "4i", 0.0778, 0, 0.5824], ["Cl", "4i", 0.2883, 0, 0.7154], ["Cl", "4i", 0.2812, 0, 0.0168], ["Cl", "4i", 0.5071, 0, 0.8466], ["Cl", "8j", 0.2483, 0.2592, 0.8457], ["Cl", "8j", 0.1745, 0.253, 0.4147]], "relaxed_in": "r²SCAN+rVV10", "starting_structure": "a measured one from the Crystallography Open Database"}, "values": {"electron_mass_mₑ": 0.59, "electron_masses_by_direction_mₑ": {"along a": 0.56, "along b": 0.58, "normal to the ab plane": 0.65}, "electron_density_of_states_mass_mₑ": 0.55, "effective_density_of_conduction_states_at_300_K_per_cm3": 1e+19, "conduction_bottom_at": "zone-boundary point k = (0, 0, 0.5)", "distance_to_the_next_conduction_band_eV": 0.06, "hole_mass_mₑ": 6.1, "hole_masses_by_direction_mₑ": {"along b": 2.7, "along a": 8.4, "normal to the ab plane": "over 50"}, "hole_density_of_states_mass_mₑ": 6.1, "effective_density_of_valence_states_at_300_K_per_cm3": 3.8e+20, "valence_top_at": "zone-boundary point k = (0.5, 0.5, 0)", "distance_to_the_next_valence_band_eV": 0.6}, "ground_state": {"method": "r²SCAN+rVV10", "program": "dft", "energy_above_hull_meV_per_atom": 0, "magnetic_order": "none"}, "notes_on_the_results": {"notes": ["Holes, whose edge lies at the zone-boundary point k = (0.5, 0.5, 0): 2.73 mₑ along b, 8.42 along a and 95 normal to the ab plane, with a harmonic mean of 6.06. Their density-of-states mass, with all bands and valleys, is 6.15 mₑ. At the edge's own wavevector, the next band lies 0.74 eV lower. Among the states within 0.1 eV of the edge, that vertical distance falls to about 0.60 eV.", "The remaining notes are on the crystal's structure and ground state.", "The crystal's relaxation moved far from the starting structure."]}, "run_times": {"this_property": ["r²SCAN+rVV10 single point with band energies, 6 runs (35 atoms, 12 k-points): from 20 s (bands at 5 k-points) to 5.2 min (bands at 320 k-points) on 16 vCPUs, summing to 13 min.", "BoltzTraP2, band interpolation and Boltzmann transport (35 atoms, 3 bands, 265 irreducible k-points): 6 s on 4 vCPUs (Intel Xeon).", "Together these used 3.5 vCPU-hours."]}}